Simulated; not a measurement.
{"formula": "CsCrP2Se2S5", "space_group": "C2", "property": "altermagnetism and spin splitting", "method": {"name": "r²SCAN+rVV10", "program": "dft", "known_error": "Its classing of a given order agreed with a second analysis for all 137 antiferromagnets in our tests, so it is as sure as the calculated order and structure."}, "notes": ["In the calculated order, spins are opposed in all of the Cr–Cr pairs at 6.54 Å and in none at 6.74 Å. The real crystal's pattern can be another.", "The remaining notes are on the crystal's structure and ground state.", "Without a U, the gap in r²SCAN+rVV10 of a compound with moments on an open d shell can be several times too narrow.", "r²SCAN+rVV10 can choose the wrong magnetic order, or give one to a crystal that really has none."], "structure": {"cell": {"a": 8.761, "b": 9.71, "c": 6.742, "beta": 97.43}, "sites": [["Cs", "2a", 0, 0, 0], ["Cr", "2b", 0, 0.604, 0.5], ["P", "4c", 0.1984, 0.259, 0.5752], ["Se", "4c", 0.1572, 0.6297, 0.2119], ["S", "2b", 0, 0.13, 0.5], ["S", "4c", 0.1411, 0.4329, 0.7112], ["S", "4c", 0.1817, 0.7735, 0.6608]], "relaxed_in": "r²SCAN+rVV10", "starting_structure": "a calculated one from the Open Quantum Materials Database"}, "values": {"is_altermagnet": false, "largest_spin_moment_within_a_sphere_μB": 2.74}, "ground_state": {"method": "r²SCAN+rVV10", "program": "dft", "energy_above_hull_meV_per_atom": 3, "magnetic_order": "antiferromagnetic"}, "notes_on_the_results": {"notes": ["It isn't an altermagnet, since a translation takes one spin's atoms to the other's, which makes the two spins' bands the same at every k-point. None of the orders that were searched is one."]}}